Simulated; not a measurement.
{"formula": "CdO", "space_group": "Fm-3m", "property": "point defect", "of": {"defect": "In on Cd's site"}, "method": {"name": "r²SCAN supercell at one k-point, searched from several starting structures in PBEsol, corrected for its size, and set against HSE06's band edges, with the energies of the states that are stable or nearly so from a larger supercell of 128 atoms", "program": "VASP 6.6.1, with our DFT code for the band edges and the permittivity, and pydefect 0.10.1 for the correction", "known_error": "Twenty donors' levels were 0.15 eV from measured ones on average, but the seven deeper than 0.1 eV were 0.4 off and the worst 1.4; formation energies were 0.5 eV off for Schottky and Frenkel pairs, nearly all in halides, and a like calculation of neutral oxygen vacancies was 0.8 eV off; those tests had no larger supercell and no host whose gap r²SCAN closes."}, "notes": ["O₂ is taken as no richer than at 1000 K and 1 bar, and all else is at 0 K.", "The remaining notes are on the crystal's structure and ground state.", "The gap of an oxide of Zn, Cd, In or tetravalent Sn in r²SCAN is often half the real one."], "caution": "Some of these results are doubtful; see the notes after them.", "values": {"host_band_gap_eV": 0.9, "stable_charges": [1, 0], "transition_levels": [{"charges": "+1/0", "above_valence_band_eV": 0.89, "below_conduction_band_eV": 0.01, "kind": "shallow donor"}], "formation_energy_with_fermi_level_at_valence_band_top_eV": {"+1": -2.14, "0": -1.25}, "formation_energy_with_fermi_level_in_mid_gap_eV": -1.69, "growth_for_these_energies": {"favours_the_defect": "most", "chemical_potentials_from_elements_at_0_K_eV": {"In": -0.92, "Cd": 0.0}, "in_equilibrium_with": ["elemental Cd", "solid CdIn₂O₄ from the Materials Project"]}}, "structure": {"cell": {"a": 4.706}, "sites": [["Cd", "4a", 0, 0, 0], ["O", "4b", 0.5, 0.5, 0.5]], "relaxed_in": "r²SCAN", "starting_structure": "a measured one from the Crystallography Open Database"}, "ground_state": {"method": "r²SCAN", "program": "our DFT code", "energy_above_hull_meV_per_atom": 0, "magnetic_order": "none"}, "notes_on_the_results": {"notes": ["Its formation energy is below zero at every Fermi level, so either the crystal takes up this defect in bulk, or a competing phase that would limit it isn't listed.", "Charges from +1 to −1 were calculated, in a supercell of 54 atoms whose images lie 10.0 Å apart. There, at one mean-value k-point, away from Γ, VASP relaxed nine defect structures with PBEsol, and then, with r²SCAN, the best at each charge that the defect held. A relaxation stops, often at its first step in the second functional, once it is predicted to gain under 4 meV more in the first or 8 meV in the second, and that gain is counted. One that runs out of steps may have up to 50 meV left. The size correction (after Kumagai and Oba) uses a static permittivity of 17.4. That permittivity may not be converged.", "Aligned by the mean electrostatic potential, HSE06's valence-band top lies 0.71 eV below r²SCAN's, and its conduction-band bottom 0.13 eV above r²SCAN's, whose gap is 0.06 eV with the supercell's settings. Unless it is said below, a deep level stays put while those edges move, so its depth changes by that edge's shift.", "With r²SCAN, VASP also relaxed the states that are stable or nearly so in a larger supercell, of 128 atoms whose images lie 13.3 Å apart, and corrected them likewise. That changed their energies by 0.00 eV at +1. The results include those changes, while the structures and any other state's energy are the first cell's. Counting from the valence-band top, the first cell alone gave (+1/0) shallow, under 0.01 eV from the conduction-band bottom by a hydrogen-like model.", "The level (+1/0) is shallow: no deeper state of its electron was found by a search that began in PBEsol, and a hydrogen-like model with a calculated band mass of 0.15 free-electron masses binds it by under 0.01 eV.", "At a charge of +1, it has 6 O at 2.22 Å, where Cd had 6 O at 2.35 Å.", "At a charge of −1 the extra electrons spread widely from each of the search's usual starting structures that settled in PBEsol, whose conduction band lies too low. So three distorted starting structures were relaxed again at a k-point where that band lies 1.19 eV higher. None gave a settled structure with those electrons localised in the gap. A DX centre isn't ruled out.", "With so narrow a gap in r²SCAN the bands are far from parabolic, so the band mass is rough, and so is a shallow level's depth. Only the nearest neighbours are listed, so longer bonds may be left out.", "The remaining notes are on the crystal's structure and ground state.", "Learned potentials relaxed some other structures of this formula and put them higher, and DFT didn't calculate them, so one may still be lower."]}, "run_times": {"this_property": ["Our DFT code, r²SCAN single point, 2 runs (2 atoms): 4 s (7×7×7 k-mesh) and 4 s (11×11×11 k-mesh) on 4 vCPUs (AMD EPYC).", "Our DFT code, r²SCAN single point with band energies, 3 runs (2 atoms): from 6 s (10×10×10 k-mesh, bands at 5 k-points) to 7 s (10×10×10 k-mesh, bands at 146 k-points) on 4 vCPUs (Intel Xeon), summing to 19 s.", "Our DFT code, HSE06 single point (2 atoms, 8×8×8 k-mesh): 4 s on 16 vCPUs (AMD EPYC).", "Our DFT code, r²SCAN DFPT Γ-point phonons, permittivity and Born charges with their ground state (2 atoms, 10×10×10 k-mesh, further k-points of its own for the field's response): 27 s on 4 vCPUs (Intel Xeon).", "pydefect, finite-size charge corrections, 9 runs: 2 to 3 s each on 4 vCPUs, summing to 24 s.", "Its runs, timed or not, include those on the perfect crystal, and any on an element, but not those behind its hull of competing phases."]}}